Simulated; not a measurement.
{"formula": "Nb2Cr3Ru", "space_group": "P6_3/mmc", "property": "altermagnetism and spin splitting", "method": {"name": "r²SCAN", "program": "dft", "known_error": "Its classing of a given order agreed with a second analysis for all 137 antiferromagnets in our tests, so it is as sure as the calculated order and structure."}, "notes": ["The remaining notes are on the crystal's structure and ground state.", "r²SCAN puts the magnetic metals Cr, Fe and Co too low in energy beside many of their compounds, so one that has been made can seem unstable, most of all where that element is among its competing phases.", "r²SCAN can give a metal moments that are too large, or that the real one lacks, and can choose the wrong order."], "caution": "The crystal's structure or ground state is in some doubt; see the notes after the results.", "values": {"is_altermagnet": false, "largest_spin_moment_within_a_sphere_μB": 1.71}, "structure": {"cell": {"a": 4.933, "c": 8.264}, "sites": [["Nb", "4f", "1/3", "2/3", 0.0615], ["Cr", "6h", 0.827, 0.654, 0.25], ["Ru", "2a", 0, 0, 0]], "relaxed_in": "r²SCAN", "starting_structure": "a calculated one from the Alexandria database"}, "ground_state": {"method": "r²SCAN", "program": "dft", "energy_above_hull_meV_per_atom": 180, "magnetic_order": "antiferromagnetic"}, "notes_on_the_results": {"notes": ["In the calculated order, spins are opposed in 2/3 of the Cr–Cr pairs at 2.37 Å and in 2/3 at 2.56 Å. The real crystal's pattern can be another.", "It isn't an altermagnet, since a translation takes one spin's atoms to the other's, which makes the two spins' bands the same at every k-point. None of the orders that were searched is one.", "The remaining notes are on the crystal's structure and ground state.", "In its magnetic order, a distortion strains the crystal by up to 1.1% and shifts atoms by up to 0.05 Å, which is averaged out in the structure that is given."]}}